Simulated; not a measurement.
{"formula": "KRa2Cr2F11", "space_group": "I4/mmm", "property": "band gap", "method": {"name": "HSE06, without phonons or spin–orbit coupling, but for the values that name the coupling", "program": "dft", "known_error": "In our tests on 44 magnetic insulators of 3d metals, HSE06 missed the measured gap, mostly an edge of absorption, by 0.7 eV on average, and was usually too wide."}, "notes": ["Excitations within a partly filled d shell can absorb light far below this gap.", "That is with the moments along c, and is only an estimate, since a magnet's band edges may be other states in the two methods.", "Coordinates of k are in the reciprocal axes of the conventional cell.", "The remaining notes are on the crystal's structure and ground state.", "Nearly all the compounds of Ra from which the hull is built are copies of like elements' compounds, so a missing competing phase is likelier than usual.", "r²SCAN+U can choose the wrong magnetic order, or give one to a crystal that really has none."], "structure": {"cell": {"a": 5.998, "c": 15.449}, "sites": [["K", "2a", 0, 0, 0], ["Ra", "4d", 0, 0.5, 0.25], ["Cr", "4e", 0, 0, 0.3781], ["F", "2b", 0, 0, 0.5], ["F", "4e", 0, 0, 0.254], ["F", "16m", 0.2255, 0.2255, 0.3716]], "relaxed_in": "r²SCAN+U (U = 1 eV on Cr)", "starting_structure": "a guess, made by putting other elements into a structure that a learned potential had relaxed, and scaling its cell"}, "values": {"band_gap_eV": 5.85, "gap_type": "indirect", "valence_top_at": "zone-boundary point k = (0.5, 0.5, 0)", "conduction_bottom_at": "zone-boundary point k = (0, 0, 1)", "least_direct_gap_eV": 5.93, "least_direct_gap_at": "zone-boundary point k = (0, 0, 1)", "band_gap_with_spin_orbit_eV": 5.85, "sizes_of_the_largest_moments_within_atomic_spheres_μB": {"Cr": 2.4}}, "ground_state": {"method": "r²SCAN+U", "program": "dft", "energy_above_hull_meV_per_atom": 19, "band_gap_eV": 4.07, "band_gap_with_spin_orbit_eV": 4.07, "magnetic_order": "antiferromagnetic"}, "notes_on_the_results": {"notes": ["Spin–orbit coupling doesn't change the gap in r²SCAN+U on this structure, and so is taken not to change HSE06's."]}, "run_times": {"this_property": ["HSE06 single point with band energies (16 atoms, 32 k-points, bands at 2 k-points, spin-polarised): 50 s on 32 vCPUs (Intel Xeon)."]}}